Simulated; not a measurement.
{"formula": "Ru2VGe", "space_group": "Fm-3m", "property": "orbital make-up of the electronic states", "method": {"name": "r²SCAN, with Löwdin's projections of the states", "program": "our DFT code", "known_error": "In our tests on 61 crystals, our DFT code and VASP agreed within 0.05 eV on a centre and 1 point on a share nine times in ten, but another choice of orbitals often changes a share by 10 to 60% of itself, and typically moves a centre by 0.1 eV, or by 0.3 for an early metal's d and 0.7 for a metal's p."}, "notes": ["Our DFT code projects the states on free atoms' orbitals, made orthogonal by Löwdin's method, and our own script averages over energy, so counts and shares are approximate.", "A shell's centre is the mean energy of the middle 80% of its filled states, over all its element's atoms, and its marks are the means around their 10% and 90% points. Its count includes its share of the bonds, so a formally empty shell has one too.", "Energies are from the Fermi level, and states are counted down to −12 eV, or −17 for V 3d, Ge 4s and Ge 4p. A shell may have gaps between its marks, so its centre is a mean and needn't be a level. Weight in a distant band can pull a mark far out, and the centre too.", "Densities of states are of both spins, and are converged to about 5%, except beside narrow peaks and in dips. Those at the Fermi level are averaged over about 0.1 eV, so beside a steep edge they take in its tail.", "The rest of the states lies in shells that aren't named, such as most elements' outer s, or in no orbital, as between the atoms. Most metals' empty p shells aren't projected on, so their neighbours' counts and shares take in part of that weight.", "The remaining notes are on the crystal's structure and ground state.", "r²SCAN can give a metal moments that are too large, or that the real one lacks, and can choose the wrong order."], "caution": "The crystal's structure or ground state is in some doubt; see the notes after the results.", "structure": {"cell": {"a": 5.983}, "sites": [["Ru", "8c", 0.25, 0.25, 0.25], ["V", "4a", 0, 0, 0], ["Ge", "4b", 0.5, 0.5, 0.5]], "relaxed_in": "r²SCAN", "starting_structure": "a calculated one from the Materials Project"}, "values": {"filled_shells": {"Ru 4d": {"electrons_per_atom": 7.5, "centre_eV": -3.35, "lower_mark_eV": -5.8, "upper_mark_eV": -1.6}, "V 3d": {"electrons_per_atom": 3.8, "centre_eV": -2.59, "lower_mark_eV": -5.4, "upper_mark_eV": -0.2}, "Ge 4s": {"electrons_per_atom": 1.3, "centre_eV": -10.41, "lower_mark_eV": -11.4, "upper_mark_eV": -4.5}, "Ge 4p": {"electrons_per_atom": 2.8, "centre_eV": -5.12, "lower_mark_eV": -6.8, "upper_mark_eV": -2.2}}, "states_at_the_fermi_level_per_eV_per_atom": 0.65, "mean_states_per_eV_per_atom_in_ranges_from_the_fermi_level": {"−1.5 to 0 eV": 0.39, "−0.3 to 0 eV": 0.51, "0 to 0.3 eV": 0.62, "0 to 1.5 eV": 1.08}, "shares_at_the_fermi_level_percent": {"V 3d": 78, "Ru 4d": 15, "Ge 4p": 2, "Ge 4s": 2, "the rest": 2}, "states_at_the_fermi_level_per_eV_per_atom_of_its_element": {"Ru 4d": 0.2, "V 3d": 2.03, "Ge 4s": 0.061, "Ge 4p": 0.063}}, "ground_state": {"method": "r²SCAN", "program": "our DFT code", "energy_above_hull_meV_per_atom": 0, "magnetic_order": "ferromagnetic", "kind_of_order_is_decided_in_this_method": false}, "notes_on_the_results": {"notes": ["Within 1.5 eV of the Fermi level the density of states, per eV and atom and averaged over about 0.1 eV, is highest (1.59) at +0.65 eV. Within 1.5 eV of the Fermi level it is lowest (0.16) at −0.75 eV.", "The remaining notes are on the crystal's structure and ground state.", "The magnetic order is undecided, since the lowest states are too close to rank with confidence."]}, "run_times": {"this_property": ["Our DFT code, r²SCAN single point with density of states (4 atoms, 10×10×10 k-mesh, 19×19×19 k-mesh for the density of states, spin-polarised): 28 s on 4 vCPUs (AMD EPYC)."]}}